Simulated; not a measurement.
{"formula": "ScHfGa6", "space_group": "P4/mmm", "property": "orbital make-up of the electronic states", "method": {"name": "r²SCAN, with Löwdin's projections of the states", "program": "our DFT code", "known_error": "In our tests on 61 crystals, our DFT code and VASP agreed within 0.05 eV on a centre and 1 point on a share nine times in ten, but another choice of orbitals often changes a share by 10 to 60% of itself, and typically moves a centre by 0.1 eV, or by 0.3 for an early metal's d and 0.7 for a metal's p."}, "notes": ["Our DFT code projects the states on free atoms' orbitals, made orthogonal by Löwdin's method, and our own script averages over energy, so counts and shares are approximate.", "A shell's centre is the mean energy of the middle 80% of its filled states, over all its element's atoms, and its marks are the means around their 10% and 90% points. Its count includes its share of the bonds, so a formally empty shell has one too.", "Energies are from the Fermi level, and states are counted down to −17 eV. A shell may have gaps between its marks, so its centre is a mean and needn't be a level. Weight in a distant band can pull a mark far out, and the centre too.", "Densities of states are of both spins, and are converged to about 5%, except beside narrow peaks and in dips. Those at the Fermi level are averaged over about 0.1 eV, so beside a steep edge they take in its tail.", "The rest of the states lies in shells that aren't named, such as most elements' outer s, or in no orbital, as between the atoms. Most metals' empty p shells aren't projected on, so their neighbours' counts and shares take in part of that weight.", "The d shell of Sc is wide enough to take in part of the neighbours' states, so its weight in the filled states and at the Fermi level can be too high.", "These states are calculated without spin–orbit coupling, which would split Hf 5d."], "structure": {"cell": {"a": 4.066, "c": 8.138}, "sites": [["Sc", "1a", 0, 0, 0], ["Hf", "1b", 0, 0, 0.5], ["Ga", "1c", 0.5, 0.5, 0], ["Ga", "1d", 0.5, 0.5, 0.5], ["Ga", "4i", 0, 0.5, 0.2488]], "relaxed_in": "r²SCAN", "starting_structure": "a calculated one from the Alexandria database"}, "values": {"filled_shells": {"Sc 3d": {"electrons_per_atom": 2.1, "centre_eV": -2.49, "lower_mark_eV": -6.5, "upper_mark_eV": -0.5}, "Hf 5d": {"electrons_per_atom": 3.3, "centre_eV": -3.09, "lower_mark_eV": -7.2, "upper_mark_eV": -0.7}, "Ga 4s": {"electrons_per_atom": 1.1, "centre_eV": -6.7, "lower_mark_eV": -10.5, "upper_mark_eV": -2.0}, "Ga 4p": {"electrons_per_atom": 2.0, "centre_eV": -4.2, "lower_mark_eV": -9.1, "upper_mark_eV": -1.1}}, "states_at_the_fermi_level_per_eV_per_atom": 0.27, "mean_states_per_eV_per_atom_in_ranges_from_the_fermi_level": {"−1.5 to 0 eV": 0.3, "−0.3 to 0 eV": 0.29, "0 to 0.3 eV": 0.32, "0 to 1.5 eV": 0.42}, "shares_at_the_fermi_level_percent": {"Ga 4p": 42, "Ga 4s": 20, "Hf 5d": 17, "Sc 3d": 17, "the rest": 5}, "states_at_the_fermi_level_per_eV_per_atom_of_its_element": {"Sc 3d": 0.36, "Hf 5d": 0.36, "Ga 4s": 0.071, "Ga 4p": 0.15}}, "ground_state": {"method": "r²SCAN", "program": "our DFT code", "energy_above_hull_meV_per_atom": 10, "magnetic_order": "none"}, "notes_on_the_results": {"notes": ["Within 1.5 eV of the Fermi level the density of states, per eV and atom and averaged over about 0.1 eV, is highest (0.58) at the upper end of that range. Within 1.5 eV of the Fermi level it is lowest (0.25) at −0.05 eV."]}, "run_times": {"this_property": ["Our DFT code, r²SCAN single point with density of states (8 atoms, 405 k-points, 2,048-point k-mesh for the density of states): 12 s on 16 vCPUs (AMD EPYC)."]}}